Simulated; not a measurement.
{"formula": "KCaCrBr6", "space_group": "P-31c", "property": "orbital make-up of the electronic states", "method": {"name": "r²SCAN+U+rVV10 (U = 1 eV on Cr), with Löwdin's projections of the states", "program": "our DFT code", "known_error": "In our tests on eleven compounds of Cr to Ni, VASP's U, which acts on other orbitals than our DFT code's, gave the d states 1 to 9 points more of the valence edge, in one made the lowest empty state another band's, and moved the d states' centre up by up to 0.4 eV and the anion's p down by up to 0.6 in the five where those were compared, while another choice of orbitals often changes a share by 10 to 60% of itself."}, "notes": ["Our DFT code projects the states on free atoms' orbitals, made orthogonal by Löwdin's method, and our own script averages over energy, so counts and shares are approximate.", "A shell's centre is the mean energy of the middle 80% of its filled states, over all its element's atoms, and its marks are the means around their 10% and 90% points. Its count includes its share of the bonds, so a formally empty shell has one too.", "Energies are from the valence-band top, and states are counted down to −17 eV. A shell may have gaps between its marks, so its centre is a mean and needn't be a level. Weight in a distant band can pull a mark far out, and the centre too.", "The U lowers the filled states of the shell that it acts on and raises the empty ones, so these figures depend on its size.", "The shares of the highest filled and the lowest empty state are means over any states that are degenerate with them. Those within 0.3 eV can differ, since a flatter band nearby can outweigh that state.", "The rest of the states lies in shells that aren't named, such as most elements' outer s, or in no orbital, as between the atoms. Most metals' empty p shells aren't projected on, so their neighbours' counts and shares take in part of that weight.", "The empty d shell of Ca is projected on for the shares, and not for the counts.", "The d shell of Ca is wide enough to take in part of the neighbours' states, so its weight in the filled states can be too high.", "These states are calculated without spin–orbit coupling, which would split Br 4p.", "The remaining notes are on the crystal's structure and ground state.", "In our tests on five chlorides and bromides, the gap in r²SCAN with a U was up to 1.5 eV too narrow.", "r²SCAN+U+rVV10 can choose the wrong magnetic order, or give one to a crystal that really has none."], "caution": "The crystal's structure or ground state is in some doubt; see the notes after the results.", "values": {"filled_shells": {"K 3p": {"electrons_per_atom": 6.0, "centre_eV": -11.81, "lower_mark_eV": -11.8, "upper_mark_eV": -11.8}, "Cr 3d": {"electrons_per_atom": 4.5, "centre_eV": -1.96, "lower_mark_eV": -3.3, "upper_mark_eV": -0.5}, "Br 4p": {"electrons_per_atom": 5.6, "centre_eV": -1.31, "lower_mark_eV": -2.7, "upper_mark_eV": -0.2}}, "shares_within_0.3_eV_of_the_valence_band_top_percent": {"Br 4p": 94, "Cr 3d": 4, "Ca 3d": 1, "the rest": 1}, "shares_within_0.3_eV_of_the_conduction_band_bottom_percent": {"Cr 3d": 57, "Br 4p": 37, "Ca 3d": 1, "the rest": 5}, "shares_of_the_highest_filled_state_percent": {"Br 4p": 90, "Cr 3d": 9, "the rest": 1}, "shares_of_the_lowest_empty_state_percent": {"Cr 3d": 58, "Br 4p": 35, "Ca 3d": 1, "the rest": 6}, "other_spins_edge_below_the_valence_band_top_eV": 0.07, "other_spins_edge_above_the_conduction_band_bottom_eV": 1.54, "top_and_bottom_have_opposite_spins": false}, "structure": {"cell": {"a": 7.069, "c": 13.446}, "sites": [["K", "2b", 0, 0, 0], ["Ca", "2c", "1/3", "2/3", 0.25], ["Cr", "2d", "2/3", "1/3", 0.25], ["Br", "12i", 0.0368, 0.3859, 0.6388]], "relaxed_in": "r²SCAN+U+rVV10 (U = 1 eV on Cr)", "starting_structure": "a calculated one from the Alexandria database"}, "ground_state": {"method": "r²SCAN+U+rVV10", "program": "our DFT code", "energy_above_hull_meV_per_atom": 46, "magnetic_order": "ferromagnetic", "kind_of_order_is_decided_in_this_method": false}, "notes_on_the_results": {"notes": ["The highest energy at which K 3p holds most of the states is −11.73 eV, and the next band begins 8.15 eV above that.", "The remaining notes are on the crystal's structure and ground state.", "The magnetic order is undecided, since the lowest states are too close to rank with confidence. The spins lie 7.1 Å or more apart and hardly couple, so they would be paramagnetic at all but the lowest temperatures."]}, "run_times": {"this_property": ["Our DFT code, r²SCAN+U+rVV10 single point with density of states, 2 runs (18 atoms, 48 k-points, 405-point k-mesh for the density of states, spin-polarised): 85 s to 1.7 min each on 16 vCPUs (Intel Xeon).", "Of these, the runs added for the analysis of the shells (methods run: r²SCAN+U+rVV10) used 23 vCPU-minutes.", "Of these, the runs added for the analysis of the band edges (methods run: r²SCAN+U+rVV10) used 27 vCPU-minutes.", "A calculation may also rest on runs that weren't added for it."]}}